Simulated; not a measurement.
{"what": "Modifying a surface, as before an etch: added H, on bare Cu(100)", "coverage": "24 H atoms in the cell, which is 23.7 per nm², or 3/2 for each (1×1) cell of the unreconstructed face", "series": "The coverage changes, through 1, 4, 8, 12, 16 and 24 in the cell.", "method": "Plane-wave PAW DFT in our DFT code, with a smooth cutoff centred on 570 eV, a Γ-centred 3×3 mesh, a dipole correction, and Gaussian smearing of 0.2 eV, extrapolated to zero. Slabs and gases were relaxed in r²SCAN+rVV10. RPBE and rev-vdW-DF2 are single points on the r²SCAN+rVV10 structures and lattice, and of those only rev-vdW-DF2 has dispersion. The cell keeps the untreated lattice, so a modified layer can be strained. Energies have no zero-point, thermal or spin–orbit terms, and none is a barrier. Each slab's energy had a search for lower electronic states, spin-polarised ones included. Each gas is the lowest of a few shapes, in each functional's own lowest spin, which needn't be the measured ground state.", "starting_surface": "Cu₈₀, over 101.4 Å². The slab was cut from the bulk crystal, with 5 atomic layers. The lowest 2 are held at the bulk's places.", "search": "Basin hopping with short anneals, on the learned potentials PET-MAD-XS and PET-MAD-S (1.6), which have no spin, tried 23,397 structures, with the added atoms on the surface, in its bonds and beneath it. From the lowest, 400 more were tried on another learned potential. In at least one round the lowest there didn't count, as part of its layer had come off or stood too high. The lowest structures on like materials, at a lower coverage (repeated at other sites) and with other added elements were also tried here, first on a learned potential. The surface's own atoms could move, but none was added or lost. A structure didn't count if a molecule had come off (but for a hydride that hydrogen bonds hold), if two like added atoms had bonded, if one lay among the held atoms, or if it stood over 6 Å above the starting top. DFT calculated 21 of them and relaxed 10, with PET-MAD-S choosing the optimiser's steps. DFT ranked them without spin, apart from the few that had a search for lower states. The lowest in this cell needn't be the real surface's form, nor one that it can reach.", "known_errors": "This kind's check against measurements passed for structures, and missed for energies and levels. In r²SCAN+rVV10, 25 bond lengths of adatoms on metals, Si and Ge were off by a mean 1.3% (0.03 Å), and the commonest site was right in all 30 layers, though for I on Ni(100) the lowest structure was a rebuilt one, and not the measured overlayer. It overbound H, O, Cl and I on metals by a mean 12% of the bond to the free atom (0.41 eV in 14 cases, against a mark of 8%), and by 28% in the four with a halogen. On those 14, rev-vdW-DF2 erred by 12% and RPBE by 5%. They take the lowest calculated coverage, which can be below the measured one. In r²SCAN+rVV10, eight changes of a work function, ionisation energy or electron affinity were off by a mean 38% (0.51 eV, against a mark of 25%), and 11 of 12 measured signs were right. The largest error was 87% (2.6 eV), for O on diamond, where the search found a rebuilt layer that the real surface needn't have. Against nine measured enthalpies of reactions among main-group gases, the bare electronic energies were off by a mean 2% (0.16 eV) in r²SCAN+rVV10, 8% in RPBE, 5% in rev-vdW-DF2 and 2% in HSE06. Against four of tungsten's fluorides, which also lack spin–orbit coupling, r²SCAN+rVV10 overbound by a mean 7% (0.9 eV). Removal energies haven't been checked against measurements, and aren't etch rates. They can jump by several eV between coverages, with how well the hole heals. Of about 1,600 whose remaining atoms another calculation also reached, a fifth were over 10% lower with the rest in its lowest known form. RPBE's removal energies can be far below the others'. In one test each on Si, TiN and HfO₂, relaxing the slabs in RPBE at its own volume raised them by 1, 5 and 19% (up to 0.65 eV), which closed under a fifth of that difference. A second search, twice as hard and from another seed, ended over 0.05 eV a cell above or below the first in 3 of 78 plain overlayers, and in 33 of 76 rebuilt layers. Those 33 differed by a median 3% of the mean reaction energy (0.04 eV), and four by over 10%. On the same structures and one k-point, VASP differed from our DFT code by a mean 0.7% in both 173 reaction energies (0.01 eV) and 100 removal energies (0.03 eV). Lower structures can still have been missed. A rebuilt layer's shift of levels depends on the structure that its search ended in, which all the methods share. In 76 such layers a second search moved it by a mean 22% (0.24 eV) in r²SCAN+rVV10, and by up to 2 eV, with a change of sign. It moved 78 plain overlayers' shifts by a mean 4%, and seven of those by 0.05 to 0.5 eV.", "lowest_structure_in_r²SCAN+rVV10": "Back bonds broken in the cell: 24. Added atoms that lie beneath a neighbour: 4. Atoms other than H, N, O, S and halogens that lie over 1.2 Å from the starting places that they best match: 8 Cu (up to 1.8 Å). With so many moved, another matching of the atoms could give far fewer broken and new bonds. New bonds among the surface's own atoms: 12 Cu–Cu.", "reaction_energies_eV (negative is downhill)": [{"reaction": "1/2 H₂(g) → H(surface)", "mean_from_the_starting_surface": {"r²SCAN+rVV10": -0.06, "RPBE": 0.17, "rev-vdW-DF2": 0.05}, "methods_on_its_sign": "they disagree", "mean_from_16_to_24_in_the_cell": {"r²SCAN+rVV10": 0.17, "RPBE": 0.38, "rev-vdW-DF2": 0.26}}, {"reaction": "H(g) → H(surface)", "mean_from_the_starting_surface": {"r²SCAN+rVV10": -2.39, "RPBE": -2.12, "rev-vdW-DF2": -2.38}, "methods_on_its_sign": "they agree"}], "taking_off_an_atom": {"about": "The energy to take one atom of the surface into the gas, alone or with ligands from within 5 Å. PET-MAD-S ranked up to 12 unlike atoms that have enough within that reach, mostly with only their own and the nearest others, and DFT relaxed what the easiest of those left behind. That had no further search, so each value is an upper bound on its reaction's energy in this cell. A lone atom was taken from a modified site. Bonds and moves are net changes, since a like atom can drop into the hole. Only these products were tried.", "from_this_surface": [{"leaves_as": "Cu(g)", "its_unpaired_electrons_in_r²SCAN+rVV10": 1, "energy_eV": {"r²SCAN+rVV10": 4.4, "RPBE": 3.12, "rev-vdW-DF2": 3.74}, "methods_on_the_sign": "they agree", "bonds_cut": {"Cu–Cu": 5, "Cu–H": 4}, "net_bonds_gained_by_the_rest": {"H–H": 1}, "atoms_tried": 3, "largest_move_of_the_rest_Å": 1.41}, {"leaves_as": "CuH(g)", "its_unpaired_electrons_in_r²SCAN+rVV10": 0, "energy_eV": {"r²SCAN+rVV10": 3.48, "RPBE": 2.16, "rev-vdW-DF2": 2.79}, "methods_on_the_sign": "they agree", "bonds_cut": {"Cu–Cu": 5, "Cu–H": 4}, "net_bonds_gained_by_the_rest": {"H–H": 1}, "its_ligands": "It had 1 of its 1 ligand already.", "atoms_tried": 4, "largest_move_of_the_rest_Å": 1.43}], "from_the_starting_surface": [{"leaves_as": "Cu(g)", "its_unpaired_electrons_in_r²SCAN+rVV10": 1, "energy_eV": {"r²SCAN+rVV10": 4.73, "RPBE": 3.5, "rev-vdW-DF2": 4.13}, "methods_on_the_sign": "they agree", "bonds_cut": {"Cu–Cu": 8}, "atoms_tried": 1, "largest_move_of_the_rest_Å": 0.03}]}, "the_modified_layer": {"about": "All in r²SCAN+rVV10, as means over each group. For the surface's own atoms, two numbers are the values before and after the modification. Bonds are judged by distance. A back bond joins two of the starting surface's atoms, other than H and terminal groups, and counts as broken once it's 25% longer or another atom has gone into it. ICOHP (more negative for a stronger covalent bond, and not a bond energy) and the bond order ICOBI come from our DFT code's own, still provisional projection, and compare only between bonds of the same elements. Bader's charges are left out where their basins are in doubt. Löwdin's depend on the projection, and show only trends.", "added_atoms": [{"atoms": "12 H, bonded to 3 Cu", "height_over_those_Å": 0.78, "Bader_charge_e": -0.31, "Löwdin_charge_e": -0.4, "H–Cu": {"length_Å": 1.714, "range_Å": [1.69, 1.78], "ICOHP_eV": -1.33, "ICOBI": 0.16}}, {"atoms": "4 H, bonded to 5 Cu", "height_over_those_Å": 0.25, "Bader_charge_e": -0.31, "Löwdin_charge_e": -0.41, "H–Cu": {"length_Å": 1.821, "range_Å": [1.77, 1.86], "ICOHP_eV": -0.94, "ICOBI": 0.1}}, {"atoms": "4 H, bonded to 2 Cu", "height_over_those_Å": 0.92, "Bader_charge_e": -0.28, "Löwdin_charge_e": -0.33, "H–Cu": {"length_Å": 1.635, "ICOHP_eV": -1.93, "ICOBI": 0.27}}, {"atoms": "4 H, bonded to 3 Cu, with at least one of those over 0.6 Å above it", "height_over_those_Å": -0.66, "Bader_charge_e": -0.3, "Löwdin_charge_e": -0.38, "H–Cu": {"length_Å": 1.705, "ICOHP_eV": -1.39, "ICOBI": 0.16}}], "lowest_and_highest_added_atom_over_the_starting_top_Å": [-1.71, 2.09], "mean_distance_to_the_nearest_like_added_atom_Å": {"H": 2.36}, "the_surface's_atoms": [{"atoms": "4 Cu, bonded to 1 H of the added atoms", "rise_Å": 0.04, "Bader_charge_e": [0.0, 0.08], "change_of_Löwdin_charge_e": 0.08, "back_bonds_an_atom": {"before": 12.0, "kept": 12.0}, "kept_back_bonds": {"to": "Cu", "length_Å": [2.522, 2.566], "ICOHP_eV": [-0.82, -0.75], "ICOBI": [0.103, 0.096]}}, {"atoms": "4 Cu, bonded to 2 H of the added atoms", "rise_Å": 0.16, "Bader_charge_e": [0.02, 0.2], "change_of_Löwdin_charge_e": 0.18, "back_bonds_an_atom": {"before": 12.0, "kept": 11.0, "broken": 1.0}, "kept_back_bonds": {"to": "Cu", "length_Å": [2.51, 2.617], "ICOHP_eV": [-0.8, -0.59], "ICOBI": [0.103, 0.084]}}, {"atoms": "16 Cu, bonded to 3 H of the added atoms", "rise_Å": 0.21, "Bader_charge_e": [-0.01, 0.27], "change_of_Löwdin_charge_e": 0.35, "back_bonds_an_atom": {"before": 9.0, "kept": 7.8, "broken": 1.2, "new": {"Cu": 1.2}}, "kept_back_bonds": {"to": "Cu", "length_Å": [2.504, 2.565], "ICOHP_eV": [-0.88, -0.65], "ICOBI": [0.121, 0.093]}}, {"atoms": "4 Cu, bonded to 4 H of the added atoms", "rise_Å": 1.18, "Bader_charge_e": [-0.02, 0.5], "change_of_Löwdin_charge_e": 0.55, "back_bonds_an_atom": {"before": 8.0, "kept": 4.0, "broken": 4.0, "new": {"Cu": 1.0}}, "kept_back_bonds": {"to": "Cu", "length_Å": [2.508, 2.665], "ICOHP_eV": [-1.0, -0.3], "ICOBI": [0.14, 0.073]}}], "broken_back_bonds_in_the_cell": 24}, "levels_eV": {"work_function_before_and_after": {"r²SCAN+rVV10": [4.59, 5.02], "RPBE": [4.34, 4.76], "rev-vdW-DF2": [4.76, 5.09]}, "its_change": {"r²SCAN+rVV10": 0.42, "RPBE": 0.42, "rev-vdW-DF2": 0.33}}, "other_structures": {"others_that_r²SCAN+rVV10_relaxed_to_within_0.01_to_0.2_eV_a_cell": 0, "some_with_other_sites_or_bonds (which needn't be the next lowest)": [{"r²SCAN+rVV10_energy_above_this_one_eV_a_cell": 0.31, "added_atoms": "16 H bonded to 3 Cu; 8 H bonded to 5 Cu. Broken bonds of the surface's own: 16. New ones: 16."}]}, "structure": {"about": "Relaxed in r²SCAN+rVV10, in Cartesian Å, and without its 32 deepest atoms.", "cell": [[10.07, 0.0, 0.0], [0.0, 10.07, 0.0], [0.0, 0.0, 27.0]], "added": ["H 1.26 8.70 11.18", "H 6.29 8.70 11.18", "H 3.78 8.70 11.18", "H 8.81 8.70 11.18", "H 3.77 2.84 10.24", "H 8.81 2.84 10.24", "H 1.26 2.84 10.24", "H 6.29 2.84 10.24", "H 5.03 5.33 10.22", "H 10.07 5.33 10.22", "H 2.52 5.33 10.22", "H 7.55 5.33 10.22", "H 8.81 7.64 9.27", "H 1.26 7.64 9.27", "H 6.29 7.64 9.27", "H 3.78 7.64 9.27", "H 7.55 0.35 9.25", "H 2.52 0.35 9.25", "H 0.00 0.35 9.25", "H 5.04 0.35 9.25", "H 6.29 8.83 7.38", "H 1.26 8.83 7.38", "H 8.81 8.83 7.38", "H 3.78 8.83 7.38"], "others": ["Cu 0.00 8.20 10.26", "Cu 5.04 8.20 10.26", "Cu 7.55 8.20 10.26", "Cu 2.52 8.20 10.26", "Cu 5.03 3.72 9.53", "Cu 7.55 3.72 9.53", "Cu 10.07 3.72 9.53", "Cu 2.52 3.72 9.53", "Cu 6.29 5.93 9.26", "Cu 8.81 5.93 9.26", "Cu 1.26 5.93 9.26", "Cu 3.78 5.93 9.26", "Cu 6.29 1.50 9.17", "Cu 8.81 1.50 9.17", "Cu 1.26 1.50 9.17", "Cu 3.78 1.50 9.17", "Cu 5.03 7.47 7.52", "Cu 7.55 7.47 7.52", "Cu 2.52 7.47 7.52", "Cu 10.07 7.47 7.52", "Cu 5.04 0.05 7.50", "Cu 7.55 0.05 7.50", "Cu 10.07 0.05 7.50", "Cu 2.52 0.05 7.50", "Cu 5.04 4.99 7.29", "Cu 7.55 4.99 7.29", "Cu 0.00 4.99 7.29", "Cu 2.52 4.99 7.29", "Cu 5.04 2.56 7.26", "Cu 7.55 2.56 7.26", "Cu 0.00 2.56 7.26", "Cu 2.52 2.56 7.26", "Cu 3.78 8.81 5.60", "Cu 6.29 8.81 5.60", "Cu 8.81 8.81 5.60", "Cu 1.26 8.81 5.60", "Cu 3.78 6.31 5.58", "Cu 6.29 6.31 5.58", "Cu 8.81 6.31 5.58", "Cu 1.26 6.31 5.58", "Cu 3.78 1.24 5.56", "Cu 6.29 1.24 5.56", "Cu 8.81 1.24 5.56", "Cu 1.26 1.24 5.56", "Cu 3.78 3.78 5.51", "Cu 6.29 3.78 5.51", "Cu 8.81 3.78 5.51", "Cu 1.26 3.78 5.51"]}, "second_search": {"method": "A random sample of series was searched again, twice as hard and from another seed, with the same DFT. The rest of this record is the first search's.", "lowest_structure_in_r²SCAN+rVV10": "Back bonds broken in the cell: 24. Added atoms that lie beneath a neighbour: 4. Atoms other than H, N, O, S and halogens that lie over 1.2 Å from the starting places that they best match: 8 Cu (up to 1.8 Å). With so many moved, another matching of the atoms could give far fewer broken and new bonds. New bonds among the surface's own atoms: 12 Cu–Cu.", "mean_energy_of 1/2 H₂(g) → H(surface), eV": {"r²SCAN+rVV10": -0.06, "RPBE": 0.17, "rev-vdW-DF2": 0.05}, "change_of_the_work_function_eV": {"r²SCAN+rVV10": 0.42, "RPBE": 0.41, "rev-vdW-DF2": 0.33}}, "run_times": ["r²SCAN+rVV10 relaxation of the starting surface in our DFT code, with other functionals' single points (80 atoms): 1,246 s on 16 vCPUs (AMD EPYC).", "r²SCAN+rVV10 relaxations of a gas in our DFT code, with other functionals' single points, 4 runs (1 to 2 atoms): 29 to 164 s each on 8 vCPUs (AMD EPYC).", "relaxations with the treatment undone, on the learned potential PET-MAD-S (1.6): 47 s on 32 vCPUs (AMD EPYC 9755).", "r²SCAN+rVV10 relaxations of the surfaces that products leave behind, in our DFT code, with other functionals' single points, 2 runs (79 to 103 atoms): 640 to 7,211 s each on 32 vCPUs (AMD EPYC, Intel Xeon).", "basin hopping on the learned potentials PET-MAD-XS and PET-MAD-S (1.6), 4 runs (104 atoms): 2,079 to 3,836 s each on 16 vCPUs (AMD EPYC).", "random changes to structures, with no calculation, 4 runs: 7 to 8 s each on 4 vCPUs (Intel Xeon).", "relaxations with a learned potential, and not DFT, 7 runs (104 atoms): 3 to 34 s each on one shared H100.", "r²SCAN+rVV10 relaxations of a coverage's candidates in our DFT code, with other functionals' single points, 3 runs (104 atoms): 1,859 to 6,244 s each on 32 vCPUs (AMD EPYC, AMD EPYC 9755)."]}